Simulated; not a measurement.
{"formula": "SrMgBi2", "space_group": "I4/mmm", "property": "optical response and colour of a metal", "method": {"name": "r²SCAN+rVV10", "program": "dft", "known_error": "In our tests on 21 metals, its reflectance near 633 nm missed the measured one by 4 percentage points in the median, but by 19 to 28 in copper, TiN and AuAl₂, and in an earlier test by 38 in VN."}, "notes": ["The spectrum is that of independent particles, without local fields or spin–orbit coupling. The free electrons' damping isn't calculated, but taken as 0.1 eV. The transitions between bands are smeared by 0.1 eV, and their lifetimes, which would smooth peaks and dips, are left out.", "A reflectance is a flat surface's at normal incidence, and the colour is that of its mirror reflection in daylight. They and ε are means over polarisations. The film is free-standing and has that mean ε, and the sunlight is AM1.5G. The sphere is far smaller than the wavelength, and a value for a range is a mean over photon energy. The dip is the lowest clear local minimum from 390 to 750 nm, and its place is only rough.", "The lowest plasmon is taken as the first energy at which ε₁ rises through zero with an ε₂ under 2, or under 5 if that zero is sharp. The strongest peak of energy loss can lie far higher."], "structure": {"cell": {"a": 4.596, "c": 23.879}, "sites": [["Sr", "4e", 0, 0, 0.111], ["Mg", "4d", 0, 0.5, 0.25], ["Bi", "4c", 0, 0.5, 0], ["Bi", "4e", 0, 0, 0.3282]], "relaxed_in": "r²SCAN+rVV10", "starting_structure": "a calculated one, made by putting other elements into a structure from the Materials Project or the Crystallography Open Database and relaxing it with the learned potential PET-OMat"}, "values": {"unscreened_plasma_energy_of_free_electrons_eV": 4.08, "least_unscreened_plasma_energy_over_polarisations_eV": 0.32, "polarisation_of_plasmon_and_onset": "across c", "lowest_plasmon_eV": 1.71, "interband_onset_eV": null, "width_of_clear_window_above_plasmon_eV": 0.0, "reflectance_percent": {"450 nm": 44, "550 nm": 32, "633 nm": 24, "650 nm": 23}, "permittivity_at_633_nm": {"ε1": 8.6, "ε2": 3.8}, "dip_in_reflectance": {"wavelength_nm": 690, "reflectance_percent": 21}, "interband_ε2": {"0.5 eV": 6.6, "0.75 eV": 6.9, "1 eV": 3.0, "1.25 eV": 1.9, "1.5 eV": 1.9, "2 eV": 3.7, "3 eV": 17, "5 eV": 8.1}, "colour_CIELAB": {"L*": 63, "a*": -2, "b*": -14, "C*": 15}, "sunlight_absorbed_by_an_opaque_piece_percent": 52, "daylight_through_a_10_nm_film_percent": 49, "width_of_hyperbolic_range_eV": 1.29, "absorption_of_a_small_sphere_in_water_um2_per_um3": {"400 to 700 nm": 8.2, "700 to 1350 nm": 14}, "mean_interband_ε2_from_800_to_2500_nm": 3.6}, "ground_state": {"method": "r²SCAN+rVV10", "program": "dft", "energy_above_hull_meV_per_atom": 12, "magnetic_order": "none"}, "notes_on_the_results": {"notes": ["The free electrons' plasma energy is 4.08 eV (5.0 across c and 0.3 along c). The plasmon is given for light polarised across c, where the crystal conducts best. With the transitions between bands, the lowest plasmon lies at 1.71 eV, where that polarisation's ε₁ rises through zero and ε₂, with the free electrons' part, is 2.2. With such a loss a zero counts only if its width is under a fifth of its energy, and this one's width is 0.22 eV, which depends on the assumed damping. By axis, the lowest plasmons are: 1.71 eV across c and none under 8 eV (a zero at 3.85 eV is too damped) along c.", "Up to 8 eV, the mean ε₂ of the transitions between bands has a local peak of 18 at 3.2 eV. For light polarised across c, the ε₂ of the transitions between bands is already over 1 at 0.3 eV, the lowest energy that is looked at, so no onset is given. It is over 1 at the plasmon, so no clear window, in which it would stay under 1, opens there.", "At 633 nm, by axis, ε is 4.2 + 2.9i across c and 17 + 5.4i along c. Depending on the polarisation, it reflects 17% across c and 39% along c, a contrast of 22 points.", "Between 0.5 and 5 eV, a small sphere of it in water absorbs with its most prominent peak at 1.55 eV, where its cross-section for each volume is 44 μm² per μm³ and ε is −3.3 + 2.5i for the polarisation that absorbs most. By 5 eV that cross-section has risen further, to 71. The sphere's plasmon needs ε₁ near −3.5 and a small ε₂.", "From 0.3 eV, the lowest energy that is looked at, to 1.59 eV the crystal is hyperbolic: ε₁ is negative for one polarisation and positive for another, and in both larger in size than ε₂. The loss matters least at 0.60 eV, where ε is −77 + 17i across c and 13 + 0.42i along c. Its upper end is set by the negative ε₁, and just beyond it ε is −2.2 + 2.4i across c."]}, "run_times": {"this_property": ["r²SCAN+rVV10 single point with independent-particle optics (8 atoms, 256 k-points, 128-point k-mesh for the optics, 128 bands, k·p interpolation between the k-points): 90 s on 4 vCPUs (AMD EPYC)."]}}